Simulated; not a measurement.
{"formula": "Y2CuAu4Ga3", "space_group": "P-4m2", "property": "optical response and colour of a metal", "method": {"name": "r²SCAN", "program": "dft", "known_error": "In our tests on 21 metals, its reflectance near 633 nm missed the measured one by 4 percentage points in the median, but by 19 to 28 in copper, TiN and AuAl₂, and in an earlier test by 38 in VN."}, "notes": ["The spectrum is that of independent particles, without local fields or spin–orbit coupling. The free electrons' damping isn't calculated, but taken as 0.1 eV. The transitions between bands are smeared by 0.1 eV, and their lifetimes, which would smooth peaks and dips, are left out.", "A reflectance is a flat surface's at normal incidence, and the colour is that of its mirror reflection in daylight. They and ε are means over polarisations. The film is free-standing and has that mean ε, and the sunlight is AM1.5G. The sphere is far smaller than the wavelength, and a value for a range is a mean over photon energy. The dip is the lowest clear local minimum from 390 to 750 nm, and its place is only rough.", "r²SCAN puts the filled d bands of Au too high, so any transitions from them begin too low, in a true metal by some tenths of an eV.", "The lowest plasmon is taken as the first energy at which ε₁ rises through zero with an ε₂ under 2, or under 5 if that zero is sharp. The strongest peak of energy loss can lie far higher. Over 8 eV ε₁ often grazes zero, so the plasmon can be many eV wide, and another zero could have counted. Its energy hasn't been tested against measurement."], "structure": {"cell": {"a": 4.282, "c": 10.529}, "sites": [["Y", "2g", 0, 0.5, 0.2438], ["Cu", "1a", 0, 0, 0], ["Au", "1c", 0.5, 0.5, 0.5], ["Au", "1d", 0, 0, 0.5], ["Au", "2g", 0, 0.5, 0.868], ["Ga", "1b", 0.5, 0.5, 0], ["Ga", "2g", 0, 0.5, 0.6358]], "relaxed_in": "r²SCAN", "starting_structure": "a calculated one from the Alexandria database"}, "values": {"unscreened_plasma_energy_of_free_electrons_eV": 4.89, "least_unscreened_plasma_energy_over_polarisations_eV": 3.6, "polarisation_of_plasmon_and_onset": "across c", "lowest_plasmon_eV": 11.59, "interband_onset_eV": null, "reflectance_percent": {"450 nm": 39, "550 nm": 52, "633 nm": 68, "650 nm": 70}, "permittivity_at_633_nm": {"ε1": -10, "ε2": 10}, "dip_in_reflectance": {"wavelength_nm": 440, "reflectance_percent": 39}, "interband_ε2": {"0.5 eV": 87, "0.75 eV": 47, "1 eV": 32, "1.25 eV": 23, "1.5 eV": 19, "2 eV": 9.1, "3 eV": 10, "5 eV": 7.4}, "plasmonic_quality_−ε1/ε2_at_633_nm": 1.0, "colour_CIELAB": {"L*": 79, "a*": 8, "b*": 16, "C*": 17}, "sunlight_absorbed_by_an_opaque_piece_percent": 35, "daylight_through_a_10_nm_film_percent": 43, "width_of_hyperbolic_range_eV": 0.0, "absorption_of_a_small_sphere_in_water_um2_per_um3": {"400 to 700 nm": 25, "700 to 1350 nm": 4.7}, "mean_interband_ε2_from_800_to_2500_nm": 36}, "ground_state": {"method": "r²SCAN", "program": "dft", "energy_above_hull_meV_per_atom": 54, "magnetic_order": "none"}, "notes_on_the_results": {"notes": ["The free electrons' plasma energy is 4.89 eV (5.4 across c and 3.6 along c). The plasmon is given for light polarised across c, where the crystal conducts best. That polarisation's ε₁ first rises through zero at 2.67 eV, but with an ε₂ of 8.4 that is too damped to count as a plasmon. The lowest zero that is sharp, or has little loss, is the plasmon at 11.59 eV.", "Up to 8 eV, the mean ε₂ of the transitions between bands has a local peak of 11 at 3.8 eV. For light polarised across c, the ε₂ of the transitions between bands is already over 1 at 0.3 eV, the lowest energy that is looked at, so no onset is given. A clear window, in which it stays under 1 just above the plasmon, is looked for only where the plasmon lies under 5 eV.", "At 633 nm, depending on the polarisation, it reflects 67% across c and 71% along c, a contrast of 4 points.", "Between 0.5 and 5 eV, a small sphere of it in water absorbs with its most prominent peak at 2.33 eV, where its cross-section for each volume is 31 μm² per μm³ and ε is −3.8 + 6.9i for the polarisation that absorbs most. By 5 eV that cross-section has risen further, to 65. The sphere's plasmon needs ε₁ near −3.5 and a small ε₂.", "From 3.41 eV to 3.80 eV, ε₁ is negative for one polarisation and positive for another, and that is the widest of several such stretches. But to count as hyperbolic it has to be larger in size than ε₂ in both, and no such range is 0.05 eV wide. Within that stretch it comes nearest at 3.74 eV, where ε is 0.69 + 11i across c and −0.54 + 10i along c."]}, "run_times": {"this_property": ["r²SCAN single point with independent-particle optics (10 atoms, 294 k-points, 147-point k-mesh for the optics, 149 bands, k·p interpolation between the k-points): 2.3 min on 4 vCPUs (Intel Xeon)."]}}